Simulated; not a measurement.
{"formula": "Bi2CdS4", "space_group": "C2/m", "property": "cell", "units": {"volume": "Å³ per atom", "a": "Å", "b": "Å", "c": "Å", "β": "degrees"}, "notes": ["A calculated cell leaves out zero-point and thermal expansion, unless its method names them.", "The starting structure is a calculated one from the Open Quantum Materials Database, with 14 atoms in the primitive cell.", "A method without structure_from relaxed the crystal itself. Its time sums all of its runs on this crystal, with any search of magnetic orders. A method with structure_from starts from that ground state, whose runs its time leaves out, and so does one with relaxed_again_from, which then relaxes the crystal by its own method. Runs on elements and free atoms, which many crystals share, are mostly left out too. Machines differ, so like runs' times can differ severalfold. K-points are counted before symmetry."], "calculated": {"the local density approximation": [{"method": "LDA", "program": "our DFT code", "values": {"volume": 23.1, "a": 12.829, "b": 3.926, "c": 14.351, "β": 116.52}, "vCPU_hours": 0.12, "longest_run": "Our DFT code, LDA relaxation (14 atoms, 36 k-points, 9 steps): 26 s on 4 vCPUs (Intel Xeon)"}], "GGAs": [{"method": "AM05", "program": "VASP 6.6.1", "values": {"volume": 24.44, "a": 13.074, "b": 3.969, "c": 14.673, "β": 116}}, {"method": "BLYP", "program": "our DFT code", "values": {"volume": 28.66, "a": 13.731, "b": 4.135, "c": 15.733, "β": 116.06}, "vCPU_hours": 0.12, "longest_run": "Our DFT code, BLYP relaxation (14 atoms, 36 k-points, 10 steps): 16 s on 4 vCPUs (AMD EPYC)"}, {"method": "PBE", "program": "VASP 6.6.1", "values": {"volume": 25.73, "a": 13.311, "b": 4.028, "c": 14.952, "β": 116.02}}, {"method": "PBE", "program": "our DFT code", "values": {"volume": 25.72, "a": 13.307, "b": 4.029, "c": 14.954, "β": 116.06}, "vCPU_hours": 0.13, "longest_run": "Our DFT code, PBE relaxation (14 atoms, 36 k-points, 9 steps): 27 s on 4 vCPUs (Intel Xeon)"}, {"method": "PBEsol", "program": "our DFT code", "values": {"volume": 23.88, "a": 12.986, "b": 3.959, "c": 14.516, "β": 116.35}, "vCPU_hours": 0.12, "longest_run": "Our DFT code, PBEsol single point with band energies (14 atoms, 36 k-points, bands at 100 k-points): 14 s on 16 vCPUs (Intel Xeon)"}, {"method": "PBEsol", "program": "VASP 6.6.1", "values": {"volume": 23.93, "a": 13.012, "b": 3.963, "c": 14.487, "β": 116.24}}, {"method": "revPBE", "program": "our DFT code", "values": {"volume": 27.44, "a": 13.527, "b": 4.071, "c": 15.503, "β": 115.87}, "vCPU_hours": 0.17, "longest_run": "Our DFT code, revPBE relaxation (14 atoms, 36 k-points, 9 steps): 30 s on 4 vCPUs (Intel Xeon)"}, {"method": "RPBE", "program": "our DFT code", "values": {"volume": 28.39, "a": 13.628, "b": 4.089, "c": 15.852, "β": 115.85}, "vCPU_hours": 0.15, "longest_run": "Our DFT code, RPBE relaxation (14 atoms, 36 k-points, 10 steps): 16 s on 4 vCPUs (AMD EPYC)"}], "GGAs with dispersion forces": [{"method": "BEEF-vdW", "program": "VASP 6.6.1", "values": {"volume": 26.36, "a": 13.405, "b": 4.056, "c": 15.11, "β": 116.06}}, {"method": "optB86b-vdW", "program": "VASP 6.6.1", "values": {"volume": 24.46, "a": 13.119, "b": 3.996, "c": 14.598, "β": 116.51}}, {"method": "optB88-vdW", "program": "VASP 6.6.1", "values": {"volume": 25.03, "a": 13.225, "b": 4.024, "c": 14.712, "β": 116.47}}, {"method": "PBE+D3", "program": "our DFT code", "values": {"volume": 23.95, "a": 13.021, "b": 3.973, "c": 14.512, "β": 116.73}, "vCPU_hours": 0.18, "longest_run": "Our DFT code, PBE+D3 relaxation (14 atoms, 36 k-points, 7 steps): 22 s on 4 vCPUs (Intel Xeon)"}, {"method": "rev-vdW-DF2", "program": "VASP 6.6.1", "values": {"volume": 24.59, "a": 13.143, "b": 4.003, "c": 14.62, "β": 116.5}}, {"method": "revPBE+D3", "program": "our DFT code", "values": {"volume": 23.36, "a": 12.905, "b": 3.953, "c": 14.41, "β": 117.15}, "vCPU_hours": 0.17, "longest_run": "Our DFT code, revPBE+D3 relaxation (14 atoms, 36 k-points, 9 steps): 26 s on 4 vCPUs (Intel Xeon)"}, {"method": "rVV10", "program": "VASP 6.6.1", "values": {"volume": 25.43, "a": 13.317, "b": 4.054, "c": 14.751, "β": 116.61}}, {"method": "vdW-DF-cx", "program": "VASP 6.6.1", "values": {"volume": 23.99, "a": 13.028, "b": 3.974, "c": 14.504, "β": 116.57}}, {"method": "vdW-DF2", "program": "VASP 6.6.1", "values": {"volume": 27.84, "a": 13.723, "b": 4.156, "c": 15.277, "β": 116.53}}, {"method": "vdW-DF3-opt2", "program": "VASP 6.6.1", "values": {"volume": 24.41, "a": 13.109, "b": 3.996, "c": 14.581, "β": 116.54}}], "meta-GGAs": [{"method": "LAK", "program": "VASP 6.6.1", "values": {"volume": 26.92, "a": 13.421, "b": 4.056, "c": 15.342, "β": 115.5}}, {"method": "MS2", "program": "VASP 6.6.1", "values": {"volume": 24.61, "a": 13.088, "b": 3.972, "c": 14.742, "β": 115.95}}, {"method": "OFR2", "program": "VASP 6.6.1", "values": {"volume": 24.22, "a": 13.035, "b": 3.967, "c": 14.606, "β": 116.1}}, {"method": "revTPSS", "program": "VASP 6.6.1", "values": {"volume": 24.65, "a": 13.113, "b": 3.984, "c": 14.71, "β": 116.1}}, {"method": "r²SCAN", "program": "our DFT code", "values": {"volume": 25.15, "a": 13.144, "b": 3.995, "c": 14.911, "β": 115.95}, "vCPU_hours": 0.25, "longest_run": "Our DFT code, r²SCAN single point (14 atoms, 36 k-points, spin-polarised): 20 s on 4 vCPUs (Intel Xeon)"}, {"method": "r²SCAN", "program": "VASP 6.6.1", "values": {"volume": 25.13, "a": 13.148, "b": 3.995, "c": 14.893, "β": 115.92}}, {"method": "r²SCAN", "program": "ABINIT 10.8.3", "values": {"volume": 25.14, "a": 13.153, "b": 3.997, "c": 14.89, "β": 115.96}}, {"method": "r²SCAN+D3", "program": "our DFT code", "values": {"volume": 24.34, "a": 13.025, "b": 3.972, "c": 14.686, "β": 116.27}, "vCPU_hours": 0.24, "longest_run": "Our DFT code, r²SCAN+D3 relaxation (14 atoms, 36 k-points, 8 steps): 21 s on 16 vCPUs (Intel Xeon)"}, {"method": "r²SCAN+D4", "program": "our DFT code", "values": {"volume": 24.54, "a": 13.056, "b": 3.978, "c": 14.739, "β": 116.18}, "vCPU_hours": 0.24, "longest_run": "Our DFT code, r²SCAN+D4 single point (14 atoms, 36 k-points, spin-polarised): 20 s on 4 vCPUs (Intel Xeon)"}, {"method": "r²SCAN+rVV10", "program": "our DFT code", "values": {"volume": 24.38, "a": 13.032, "b": 3.976, "c": 14.695, "β": 116.31}, "vCPU_hours": 0.33, "longest_run": "Our DFT code, r²SCAN+rVV10 relaxation (14 atoms, 36 k-points, 8 steps): 15 s on 16 vCPUs (Intel Xeon)"}, {"method": "r²SCAN-L", "program": "VASP 6.6.1", "values": {"volume": 25.2, "a": 13.17, "b": 3.997, "c": 14.9, "β": 115.87}}, {"method": "SCAN", "program": "VASP 6.6.1", "values": {"volume": 24.87, "a": 13.128, "b": 3.984, "c": 14.807, "β": 115.98}}], "hybrid functionals": [{"method": "B3LYP", "program": "our DFT code", "values": {"volume": 28.02, "a": 13.539, "b": 4.067, "c": 15.752, "β": 115.24}, "vCPU_hours": 1.4, "longest_run": "Our DFT code, B3LYP relaxation (14 atoms, 25 k-points, 7 steps): 3.0 min on 16 vCPUs (Intel Xeon)"}, {"method": "HSE06", "program": "our DFT code", "values": {"volume": 25.53, "a": 13.199, "b": 3.986, "c": 15.039, "β": 115.4}, "vCPU_hours": 0.75, "longest_run": "Our DFT code, HSE06 relaxation (14 atoms, 25 k-points, 8 steps): 59 s on 16 vCPUs (AMD EPYC)"}, {"method": "HSE06", "program": "VASP 6.6.1", "values": {"volume": 25.48, "a": 13.188, "b": 3.98, "c": 15.021, "β": 115.16}}, {"method": "HSE06+D3", "program": "our DFT code", "values": {"volume": 23.31, "a": 12.874, "b": 3.929, "c": 14.407, "β": 116.39}, "vCPU_hours": 0.79, "longest_run": "Our DFT code, HSE06+D3 relaxation (14 atoms, 25 k-points, 7 steps): 71 s on 16 vCPUs (AMD EPYC)"}, {"method": "HSEsol", "program": "our DFT code", "values": {"volume": 24.15, "a": 12.988, "b": 3.946, "c": 14.64, "β": 115.67}, "vCPU_hours": 3.0, "longest_run": "Our DFT code, HSEsol relaxation (14 atoms, 25 k-points, 8 steps): 7.2 min on 16 vCPUs (AMD EPYC)"}, {"method": "PBE0", "program": "our DFT code", "values": {"volume": 25.55, "a": 13.193, "b": 3.983, "c": 15.059, "β": 115.31}, "vCPU_hours": 1.1, "longest_run": "Our DFT code, PBE0 relaxation (14 atoms, 25 k-points, 8 steps): 1.9 min on 16 vCPUs (Intel Xeon)"}, {"method": "r²SCAN0", "program": "our DFT code", "values": {"volume": 25.36, "a": 13.131, "b": 3.969, "c": 15.061, "β": 115.25}, "vCPU_hours": 0.94, "longest_run": "Our DFT code, r²SCAN0 relaxation (14 atoms, 25 k-points, 7 steps): 97 s on 16 vCPUs (Intel Xeon)"}, {"method": "r²SCANh", "program": "our DFT code", "values": {"volume": 25.23, "a": 13.146, "b": 3.987, "c": 14.952, "β": 115.64}, "vCPU_hours": 0.78, "longest_run": "Our DFT code, r²SCANh relaxation (14 atoms, 25 k-points, 7 steps): 59 s on 16 vCPUs (AMD EPYC)"}]}}